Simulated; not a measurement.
{"formula": "Sc2MnIr3", "space_group": "P6_3/mmc", "property": "plasma frequency and Fermi velocity", "method": {"name": "r²SCAN", "program": "The DFT code and BoltzTraP2 26.3.1", "known_error": "In our tests on 28 metals, its plasma frequencies missed the measured ones by 13% in the median and were mostly too high, most of all in the magnets Fe and FeSn, at 1.7 and 2.6 times the measured."}, "notes": ["BoltzTraP2 interpolated the bands from 1737 irreducible k-points. The sums over the Fermi surface are at 300 K, without spin–orbit coupling, averaged over magnetic domains. The plasma frequency is Drude's, unscreened. All electrons are taken to have one mean free path λ, which isn't calculated. Correlations that make electrons heavier are left out.", "These are the figures of the magnetic order that is given, and can change much with that order.", "The remaining notes are on the crystal's structure and ground state.", "r²SCAN can give a metal moments that are too large, or that the real one lacks, and can choose the wrong order."], "caution": "The crystal's structure or ground state is in some doubt; see the notes after the results.", "values": {"plasma_frequency_eV": 1.74, "rms_fermi_velocity_1e5_m_per_s": 1.69, "resistivity_times_mean_free_path_1e-16_ohm_m2": 29.7, "lowest_plasma_frequency_eV": 1.58, "highest_plasma_frequency_eV": 1.82, "resistivity_times_mean_free_path_along_best_axis_1e-16_ohm_m2": 27.5, "resistivity_times_mean_free_path_along_worst_axis_1e-16_ohm_m2": 35.5}, "structure": {"cell": {"a": 5.317, "c": 7.966}, "sites": [["Sc", "4f", "1/3", "2/3", 0.064], ["Mn", "2a", 0, 0, 0], ["Ir", "6h", 0.8295, 0.659, 0.25]], "relaxed_in": "r²SCAN", "starting_structure": "a calculated one from the Open Quantum Materials Database"}, "ground_state": {"method": "r²SCAN", "program": "dft", "energy_above_hull_meV_per_atom": 74, "magnetic_order": "antiferromagnetic"}, "notes_on_the_results": {"notes": ["The plasma frequency is 1.82 eV in the ab plane and 1.58 along c, with a root mean square of 1.74. On their own k-mesh, these sums have 0.66 states per eV and atom at the Fermi level.", "The resistivity times λ is 27.5 × 10⁻¹⁶ Ω m² in the ab plane and 35.5 along c, with a harmonic mean of 29.7.", "The remaining notes are on the crystal's structure and ground state.", "A non-collinear magnetic order, of which none was calculated, is likely to be lower.", "In its magnetic order, a distortion shifts atoms by up to 0.02 Å, which is averaged out in the structure that is given."]}, "run_times": {"this_property": ["r²SCAN single point with band energies, 20 runs (24 atoms, 400 k-points, spin-polarised): from 2.1 min (bands at 42 k-points) to 9.2 min (bands at 290 k-points) on 16 vCPUs, summing to 89 min.", "BoltzTraP2, band interpolation and Boltzmann transport, 5 runs (24 atoms, 28 bands): from 5 s (42 irreducible k-points) to 25 s (1,737 irreducible k-points) on 4 vCPUs (Intel Xeon), summing to 51 s.", "Together these used 24 vCPU-hours."]}}